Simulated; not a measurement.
{"material": "amorphous In₉₂Sn₈ oxide", "nominal_atomic_percent": {"In": 36.22, "O": 60.63, "Sn": 3.15}, "how_its_cells_were_made": "The learned potential PET-MAD-S 1.6 cooled 6 melts of about 100 atoms (starting temperature 3100 to 3500 K) at 67 to 230 K/ps, with its pressure corrected to DFT's, to 45% of their starting temperature, and then to 300 K in a few ps. VASP, in r²SCAN+rVV10 without spin, then relaxed each glass's atoms and volume at 0 K. Springs kept the hot anions from pairing. So fast a quench leaves more disorder than a real glass has, and the composition may really crystallise or unmix.", "cell": "Number 4 of 6. One cell's values scatter about the glass's.", "atoms_in_the_cell": {"In": 36, "O": 60, "Sn": 3}, "structure": {"method": "A learned potential's quench, last relaxed in r²SCAN+rVV10 by our DFT code.", "cubic_cell_side_angstrom": 10.906, "positions_angstrom": {"In": [[5.5, 10.27, 9.15], [2.83, 3.36, 5.33], [6.89, 1.47, 0.82], [4.7, 5.19, 3.45], [7.64, 3.34, 4.31], [4.95, 2.05, 7.58], [7.1, 6.17, 1.18], [3.21, 5.26, 8.25], [2.64, 1.05, 10.53], [8.59, 9.3, 9.24], [6.72, 9.33, 0.97], [1.72, 10.23, 2.73], [0.49, 8.42, 10.71], [6.07, 9.64, 6.25], [8.2, 1.45, 7.24], [10.2, 0.52, 1.12], [9.46, 6.02, 8.15], [4.71, 8.9, 3.39], [1.23, 5.16, 10.87], [4.78, 4.04, 0.16], [10.44, 9.2, 6.11], [3.98, 7.25, 5.98], [0.65, 5.79, 5.78], [2.2, 2.85, 2.3], [0.26, 0.18, 8.57], [7.94, 7.01, 5.07], [4.92, 1.2, 3.34], [2.35, 10.89, 5.8], [2.68, 8.62, 8.47], [6.43, 6.94, 9.04], [10.61, 2.07, 4.66], [3.87, 7.35, 0.47], [8.1, 0.12, 3.78], [1.92, 6.71, 2.85], [9.71, 8.44, 2.89], [0.28, 3.19, 8.02]], "O": [[7.58, 7.83, 10.69], [1.88, 9.97, 9.92], [7.17, 10.69, 10.29], [9.32, 10.45, 7.51], [1.24, 9.74, 7.29], [4.98, 3.98, 8.19], [6.59, 3.03, 10.45], [5.36, 6.02, 10.61], [1.44, 0.94, 1.4], [8.45, 6.73, 2.89], [5.94, 7.92, 5.09], [4.89, 6.48, 7.7], [7.49, 6.26, 7.03], [10.54, 4.58, 9.61], [0.62, 4.01, 1.66], [6.84, 8.83, 8.1], [0.02, 6.78, 3.76], [8.91, 2.05, 0.61], [2.89, 4.29, 10.02], [0.43, 1.48, 6.61], [8.38, 9.92, 1.99], [10.12, 10.3, 10.25], [10.1, 7.8, 9.11], [2.82, 8.53, 1.94], [3.49, 10.59, 3.82], [6.1, 10.55, 4.36], [9.17, 2.46, 8.67], [1.81, 4.94, 4.27], [9.62, 3.9, 3.9], [6.94, 1.89, 2.98], [8.77, 9.1, 4.71], [6.35, 0.47, 7.44], [3.24, 5.58, 1.66], [4.51, 8.57, 9.74], [6.71, 3.0, 6.34], [0.27, 6.62, 1.18], [3.95, 9.35, 6.73], [5.45, 0.04, 1.56], [5.96, 4.6, 1.96], [3.7, 1.55, 6.04], [6.78, 5.2, 4.66], [1.96, 4.09, 7.08], [0.99, 9.71, 4.64], [9.93, 7.19, 6.27], [10.18, 4.57, 6.78], [8.62, 1.59, 5.24], [1.06, 1.85, 9.45], [4.32, 4.98, 5.59], [4.05, 3.09, 3.55], [8.74, 4.84, 1.03], [4.18, 0.91, 9.15], [0.14, 9.35, 1.67], [2.12, 7.09, 10.02], [3.75, 2.34, 0.94], [2.2, 6.89, 7.08], [7.86, 5.28, 9.33], [5.63, 7.81, 1.87], [1.68, 1.96, 4.14], [3.69, 7.12, 3.97], [10.07, 0.69, 3.19]], "Sn": [[8.64, 3.66, 10.26], [10.08, 5.25, 2.46], [6.06, 4.88, 6.68]]}}, "density": {"method": "The volume that VASP's r²SCAN+rVV10 gave after the learned potential's quench.", "known_error": "It was 4% from the measured density (root mean square) in 45 oxide glasses and dense films.", "g_per_cm3": 6.98}, "thermal_conductivity": {"method": "Calculated by the harmonic theory of Allen and Feldman, in r²SCAN+rVV10 without spin, by our plane-wave PAW DFT code. That relaxed the cell's atoms again at its volume, to 0.003 eV/Å, and found its force constants by perturbation theory, at 500 eV and Γ. They were interpolated to 4×4×4 wavevectors, with the long-ranged forces of the Born charges. A mode's diffusivity sums its couplings to the others by the heat flux, and we gave that sum's delta function a Gaussian's standard deviation of 1 meV, which is four spacings of the lower half of the modes. The modes have Bose–Einstein statistics, and the structure is frozen at every temperature. Anharmonicity, the long free paths of sound waves, any electrons' heat and a film's interfaces are left out.", "known_error": "It usually reads low, and it failed its check on films. For about 55 bulk oxide glasses at room temperature, it gave a median 0.8 of the measured value, and 0.65 to 1.1 for eight in ten. About a quarter of those were measured as diffusivities, which we multiplied by our own heat capacities. For 19 oxide and nitride films the median was 0.8 too, but that range was 0.5 to 1.6, and it predicted the changes between one laboratory's films no better than assuming none. In–Zn and In–Ga–Zn oxides read 0.45 to 0.75, and no oxide of Hf or Zr could be checked. Other temperatures are nearly unchecked, and the cold values can be much lower still, as Si₃N₄'s was at 100 K.", "at_300_k_w_per_m_k": 0.848, "along_x_y_and_z_at_300_k_w_per_m_k": [0.847, 0.802, 0.897], "by_temperature_w_per_m_k": {"100 K": 0.474, "150 K": 0.626, "200 K": 0.73, "250 K": 0.801, "300 K": 0.848, "400 K": 0.905, "500 K": 0.936, "600 K": 0.953}}, "dielectric_response": {"method": "Perturbation theory in r²SCAN+rVV10 by our DFT code, on a shifted 2×2×2 mesh, with the ions' part from the harmonic modes at Γ. One soft mode can dominate that part in a cell.", "known_error": "These weren't themselves checked against measurements. In 356 oxide cells both constants were a median 2% above those of a method in VASP, whose static constant erred by about 25% against measured oxides. That one was 1.6 to 1.8 times too high for five of nine films with much La or Zr, and only 0.4 to 0.6 of the four highest measured constants, those of Nb₂O₅, SrTa₂O₆, LaLuO₃ and a bismuth borate.", "electronic_dielectric_constant": 4.59, "static_dielectric_constant": 18.3, "mean_born_charges_e": {"In": 3.28, "O": -2.17, "Sn": 4.13}}, "notes_on_the_results": {"remarks": ["2 of the 6 melts showed Bragg peaks at first, and ended amorphous only when cooled again, faster."]}, "run_times": ["r²SCAN+rVV10 relaxation, perturbation theory with a field and Allen–Feldman sums in our DFT code (99 atoms): 731 s on 16 vCPUs (AMD EPYC)."]}